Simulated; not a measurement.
{"formula": "RbAg3Cd(CN)6", "space_group": "P312", "property": "spin–orbit splittings at the band edges", "method": {"name": "r²SCAN with spin–orbit coupling", "program": "dft", "known_error": "In our tests on 11 semiconductors with no atom heavier than tellurium, r²SCAN's split-off energies were typically 5% under the measured ones (in Carrier and Wei, arXiv:cond-mat/0403409), while its gaps are usually too narrow, and its spin splittings have had only one test against measurement (Sakano et al., arXiv:1205.3005)."}, "notes": ["The bands, and so the gap, were made self-consistent with spin–orbit coupling, with no atom moved.", "The remaining notes are on the crystal's structure and ground state.", "The gap in r²SCAN is typically 20 to 30% too narrow, by our tests."], "structure": {"cell": {"a": 7.054, "c": 8.305}, "sites": [["Rb", "1a", 0, 0, 0], ["Ag", "3k", 0.8179, 0.1821, 0.5], ["Cd", "1c", "1/3", "2/3", 0], ["C", "6l", 0.3496, 0.0219, 0.7085], ["N", "6l", 0.0708, 0.4073, 0.8271]], "relaxed_in": "r²SCAN", "starting_structure": "a calculated one from the Materials Project"}, "values": {"r²SCAN_gap_without_the_coupling_eV": 2.9, "r²SCAN_gap_with_the_coupling_eV": 2.86, "valence_top_at": "Γ", "conduction_bottom_at": "Γ", "valence_spin_splitting_meV": 0, "valence_spin_splitting_coefficient_α_eV_Å": "under 0.05", "conduction_spin_splitting_meV": 0, "conduction_spin_splitting_coefficient_α_eV_Å": "under 0.05"}, "ground_state": {"method": "r²SCAN", "program": "dft", "energy_above_hull_meV_per_atom": 313, "magnetic_order": "none"}, "notes_on_the_results": {"notes": ["Without the coupling, neither edge is a threefold level that lies clear of the other bands, so no split-off energy is given.", "Spins at the valence edge: the band's two branches lie within 1 meV of each other. Near Γ they have no splitting that is linear in k, or one with a coefficient under 0.05 eV Å. The fit gives about 0.039, which is too small to be resolved here.", "Spins at the conduction edge: the band's two branches lie within 1 meV of each other. Near Γ they have no splitting that is linear in k, or one with a coefficient under 0.05 eV Å. The fit gives about 0.006, which is too small to be resolved here."]}, "run_times": {"this_property": ["r²SCAN+SOC single point with band energies (17 atoms, 48 k-points, with a search for the band edges over many further k-points): 42 s on 16 vCPUs (AMD EPYC)."]}}